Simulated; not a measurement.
{"formula": "LiCe2N3", "space_group": "Immm", "property": "electric field gradients and quadrupole couplings", "method": {"name": "r²SCAN", "program": "dft", "known_error": "In our tests on 74 crystals, 83 quadrupole couplings of various elements lay typically 10% from the measured ones, and within 25% four times in five, though small ones can be far off."}, "notes": ["The gradients are for atoms at rest. Vzz is the tensor's principal value of largest size. A coupling is the size of eQVzz/h, for the isotope's tabulated quadrupole moment Q (Stone, IAEA, INDC(NDS)-0833, 2021). A site's number counts its element's sites in the structure's order.", "Spin–orbit coupling is left out, which can move the gradients at and beside Ce. In our tests it moved some heavy elements' by next to nothing, and Bi's in Bi₂Se₃ by over half.", "The remaining notes are on the crystal's structure and ground state.", "The gap in r²SCAN is typically 20 to 30% too narrow, by our tests."], "caution": "Some of these results are doubtful; see the notes after them.", "values": {"sites": {"Li": {"Vzz_1e21_V_per_m2": -0.37, "asymmetry": 0.3, "isotope": "7Li", "quadrupole_coupling_size_MHz": 0.356, "highest_NQR_line_MHz": 0.18}, "Ce": {"Vzz_1e21_V_per_m2": 6.53, "asymmetry": 0.49}, "N1": {"Vzz_1e21_V_per_m2": 2.35, "asymmetry": 0.31, "Vzz_axis": "along b (towards a neighbouring Li)", "isotope": "14N", "quadrupole_coupling_size_MHz": 1.16, "highest_NQR_line_MHz": 0.96}, "N2": {"Vzz_1e21_V_per_m2": -1.28, "asymmetry": 0.91, "Vzz_axis": "along b", "isotope": "14N", "quadrupole_coupling_size_MHz": 0.63, "highest_NQR_line_MHz": 0.617}}}, "structure": {"cell": {"a": 3.628, "b": 4.461, "c": 11.166}, "sites": [["Li", "2a", 0, 0, 0], ["Ce", "4i", 0, 0, 0.3446], ["N", "2d", 0.5, 0, 0.5], ["N", "4j", 0.5, 0, 0.2068]], "relaxed_in": "r²SCAN", "starting_structure": "a calculated one, made by putting other elements into a structure from the Materials Project or the Crystallography Open Database and relaxing it with the learned potential PET-OMat"}, "ground_state": {"method": "r²SCAN", "program": "dft", "energy_above_hull_meV_per_atom": 13, "magnetic_order": "none"}, "notes_on_the_results": {"notes": ["By Löwdin's projections, N1's p orbital along the axis of Vzz holds 1.43 electrons, and the two across it 1.40 each on average; N2's p orbital along the axis of Vzz holds 1.32 electrons, and the two across it 1.35 each on average. These counts move charge from anions to cations, so they compare only between sites with like neighbours, and to about 0.03 electron. In our tests an imbalance of under 0.2 electron followed the gradient poorly.", "Where the asymmetry is near 1, Vzz's sign and axis say little."]}, "run_times": {"this_property": ["r²SCAN single point with electric field gradients (6 atoms, 400 k-points): 23 s on 4 vCPUs (Intel Xeon).", "r²SCAN single point (6 atoms, 400 k-points): 24 s on 4 vCPUs (Intel Xeon).", "Together these used 3.1 vCPU-minutes."]}}